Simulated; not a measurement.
{"formula": "Ge4Se3S", "space_group": "P-1", "property": "shifts of the vibrations at Γ with pressure", "method": {"name": "harmonic modes at Γ, from force constants by displacements in r²SCAN+rVV10, in cells with 2% less and more volume, with the shape and atoms relaxed", "program": "The DFT code, with our own scripts for the modes and their slopes", "known_error": "In our tests on 14 insulators without moments, half of 62 measured slopes, all under 10 cm⁻¹ per GPa, were met within 0.4, and nine in ten within 1.1."}, "notes": ["A Grüneisen parameter is −d ln ν/d ln V, and a slope is that times the frequency over the bulk modulus, both at zero pressure and 0 K.", "Under 50 cm⁻¹ neither a Grüneisen parameter nor a slope counts as a value, since a small error in the forces can change them much.", "In our tests, two codes' Grüneisen parameters differed by up to 0.15 for lines above 170 cm⁻¹, and mostly by up to 0.4 for those from 90 to 150, and none under 90 was compared. For a line near 90 cm⁻¹ that pressure softens fast, they were −5.9 and −4.4.", "Polar modes are taken at their transverse frequencies.", "The cell's angles change too, so the axes' changes needn't add up to the volume's.", "The remaining notes are on the crystal's structure and ground state.", "The gap in r²SCAN+rVV10 is typically 20 to 30% too narrow, by our tests."], "structure": {"cell": {"a": 5.877, "b": 5.877, "c": 11.481, "alpha": 101.78, "beta": 102.24, "gamma": 100.62}, "sites": [["Ge", "2i", 0.1279, 0.2457, 0.1247], ["Ge", "2i", 0.2415, 0.6162, 0.6207], ["Ge", "2i", 0.244, 0.8698, 0.3799], ["Ge", "2i", 0.3624, 0.255, 0.8678], ["Se", "2i", 0.2074, 0.6968, 0.1511], ["Se", "2i", 0.2975, 0.8065, 0.8499], ["Se", "2i", 0.3034, 0.2988, 0.3547], ["S", "2i", 0.1889, 0.2113, 0.6501]], "relaxed_in": "r²SCAN+rVV10", "starting_structure": "an ordered model of a disordered alloy, made by putting other elements into a structure from the Materials Project or the Crystallography Open Database and relaxing it with the learned potential PET-OMat"}, "values": {"highest_mode_slope_cm-1_per_GPa": 0.6, "highest_mode_gruneisen_parameter": 0.06, "least_gruneisen_parameter_of_modes_from_50_cm-1": -0.26, "modes": [{"frequency_cm-1": 37, "symmetry": "Ag", "allowed_in": "Raman", "gruneisen_parameter": null, "slope_cm-1_per_GPa": null, "kinetic_energy_and_motion": "Ge 53%, Se 42%"}, {"frequency_cm-1": 38, "symmetry": "Ag", "allowed_in": "Raman", "gruneisen_parameter": null, "slope_cm-1_per_GPa": null, "kinetic_energy_and_motion": "Ge 54%, Se 42%"}, {"frequency_cm-1": 60, "symmetry": "Ag", "allowed_in": "Raman", "gruneisen_parameter": 3.9, "slope_cm-1_per_GPa": 8.9, "kinetic_energy_and_motion": "Ge 56%, Se 38%"}, {"frequency_cm-1": 66, "symmetry": "Au", "allowed_in": "infrared", "gruneisen_parameter": 0.8, "slope_cm-1_per_GPa": 2.1, "kinetic_energy_and_motion": "Ge 60%, Se 39%"}, {"frequency_cm-1": 67, "symmetry": "Ag", "allowed_in": "Raman", "gruneisen_parameter": 0.9, "slope_cm-1_per_GPa": 2.3, "kinetic_energy_and_motion": "Ge 60%, Se 39%"}, {"frequency_cm-1": 68, "symmetry": "Ag", "allowed_in": "Raman", "gruneisen_parameter": 0.8, "slope_cm-1_per_GPa": 2.1, "kinetic_energy_and_motion": "Ge 60%, Se 35%"}, {"frequency_cm-1": 68, "symmetry": "Au", "allowed_in": "infrared", "gruneisen_parameter": 0.9, "slope_cm-1_per_GPa": 2.3, "kinetic_energy_and_motion": "Ge 61%, Se 34%"}, {"frequency_cm-1": 70, "symmetry": "Au", "allowed_in": "infrared", "gruneisen_parameter": 0.5, "slope_cm-1_per_GPa": 1.4, "kinetic_energy_and_motion": "Se 55%, Ge 43%"}, {"frequency_cm-1": 71, "symmetry": "Ag", "allowed_in": "Raman", "gruneisen_parameter": 0.5, "slope_cm-1_per_GPa": 1.5, "kinetic_energy_and_motion": "Se 54%, Ge 44%"}, {"frequency_cm-1": 76, "symmetry": "Au", "allowed_in": "infrared", "gruneisen_parameter": 0.6, "slope_cm-1_per_GPa": 1.7, "kinetic_energy_and_motion": "Se 50%, Ge 44%"}, {"frequency_cm-1": 77, "symmetry": "Ag", "allowed_in": "Raman", "gruneisen_parameter": 0.5, "slope_cm-1_per_GPa": 1.5, "kinetic_energy_and_motion": "Se 48%, Ge 46%"}, {"frequency_cm-1": 82, "symmetry": "Au", "allowed_in": "infrared", "gruneisen_parameter": -0.2, "slope_cm-1_per_GPa": -0.5, "kinetic_energy_and_motion": "Ge 69%, Se 27%"}, {"frequency_cm-1": 84, "symmetry": "Ag", "allowed_in": "Raman", "gruneisen_parameter": -0.1, "slope_cm-1_per_GPa": -0.4, "kinetic_energy_and_motion": "Ge 73%, Se 24%"}, {"frequency_cm-1": 90, "symmetry": "Au", "allowed_in": "infrared", "gruneisen_parameter": 0.6, "slope_cm-1_per_GPa": 2.1, "kinetic_energy_and_motion": "Ge 58%, Se 33%"}, {"frequency_cm-1": 92, "symmetry": "Ag", "allowed_in": "Raman", "gruneisen_parameter": 0.2, "slope_cm-1_per_GPa": 0.8, "kinetic_energy_and_motion": "Ge 68%, Se 22%"}, {"frequency_cm-1": 96, "symmetry": "Au", "allowed_in": "infrared", "gruneisen_parameter": -0.2, "slope_cm-1_per_GPa": -0.9, "kinetic_energy_and_motion": "Ge 62%, Se 30%"}, {"frequency_cm-1": 110, "symmetry": "Ag", "allowed_in": "Raman", "gruneisen_parameter": 0.3, "slope_cm-1_per_GPa": 1.2, "kinetic_energy_and_motion": "Ge 54%, Se 42%"}, {"frequency_cm-1": 120, "symmetry": "Ag", "allowed_in": "Raman", "gruneisen_parameter": 0.0, "slope_cm-1_per_GPa": -0.2, "kinetic_energy_and_motion": "Ge 68%, Se 29%"}, {"frequency_cm-1": 121, "symmetry": "Au", "allowed_in": "infrared", "gruneisen_parameter": -0.1, "slope_cm-1_per_GPa": -0.2, "kinetic_energy_and_motion": "Ge 68%, Se 29%"}, {"frequency_cm-1": 127, "symmetry": "Au", "allowed_in": "infrared", "gruneisen_parameter": 0.0, "slope_cm-1_per_GPa": 0.1, "kinetic_energy_and_motion": "Ge 68%, Se 21%"}, {"frequency_cm-1": 128, "symmetry": "Ag", "allowed_in": "Raman", "gruneisen_parameter": 0.1, "slope_cm-1_per_GPa": 0.5, "kinetic_energy_and_motion": "Ge 70%, Se 16%"}, {"frequency_cm-1": 166, "symmetry": "Au", "allowed_in": "infrared", "gruneisen_parameter": -0.1, "slope_cm-1_per_GPa": -0.8, "kinetic_energy_and_motion": "Se 52%, Ge 47%; stretches Ge–Se"}, {"frequency_cm-1": 167, "symmetry": "Ag", "allowed_in": "Raman", "gruneisen_parameter": -0.1, "slope_cm-1_per_GPa": -0.3, "kinetic_energy_and_motion": "Se 54%, Ge 46%; stretches Ge–Se"}, {"frequency_cm-1": 171, "symmetry": "Au", "allowed_in": "infrared", "gruneisen_parameter": 0.04, "slope_cm-1_per_GPa": 0.3, "kinetic_energy_and_motion": "Se 56%, Ge 44%; stretches Ge–Se"}, {"frequency_cm-1": 173, "symmetry": "Ag", "allowed_in": "Raman", "gruneisen_parameter": 0.12, "slope_cm-1_per_GPa": 0.8, "kinetic_energy_and_motion": "Se 56%, Ge 44%; stretches Ge–Se"}, {"frequency_cm-1": 177, "symmetry": "Ag", "allowed_in": "Raman", "gruneisen_parameter": -0.11, "slope_cm-1_per_GPa": -0.7, "kinetic_energy_and_motion": "Se 54%, Ge 45%; stretches Ge–Se"}, {"frequency_cm-1": 178, "symmetry": "Au", "allowed_in": "infrared", "gruneisen_parameter": -0.15, "slope_cm-1_per_GPa": -1.0, "kinetic_energy_and_motion": "Se 51%, Ge 48%; stretches Ge–Se"}, {"frequency_cm-1": 182, "symmetry": "Au", "allowed_in": "infrared", "gruneisen_parameter": 0.19, "slope_cm-1_per_GPa": 1.3, "kinetic_energy_and_motion": "Ge 55%, Se 43%; stretches Ge–Se"}, {"frequency_cm-1": 185, "symmetry": "Ag", "allowed_in": "Raman", "gruneisen_parameter": 0.42, "slope_cm-1_per_GPa": 3.0, "kinetic_energy_and_motion": "Se 50%, Ge 47%; stretches Ge–Se"}, {"frequency_cm-1": 185, "symmetry": "Au", "allowed_in": "infrared", "gruneisen_parameter": -0.11, "slope_cm-1_per_GPa": -0.8, "kinetic_energy_and_motion": "Ge 62%, Se 37%; stretches Ge–Se"}, {"frequency_cm-1": 186, "symmetry": "Ag", "allowed_in": "Raman", "gruneisen_parameter": -0.06, "slope_cm-1_per_GPa": -0.5, "kinetic_energy_and_motion": "Ge 61%, Se 38%; stretches Ge–Se"}, {"frequency_cm-1": 187, "symmetry": "Au", "allowed_in": "infrared", "gruneisen_parameter": -0.26, "slope_cm-1_per_GPa": -1.9, "kinetic_energy_and_motion": "Ge 50%, Se 50%; stretches Ge–Se"}, {"frequency_cm-1": 190, "symmetry": "Ag", "allowed_in": "Raman", "gruneisen_parameter": -0.02, "slope_cm-1_per_GPa": -0.1, "kinetic_energy_and_motion": "Se 51%, Ge 48%; stretches Ge–Se"}, {"frequency_cm-1": 191, "symmetry": "Au", "allowed_in": "infrared", "gruneisen_parameter": -0.16, "slope_cm-1_per_GPa": -1.2, "kinetic_energy_and_motion": "Se 51%, Ge 48%; stretches Ge–Se"}, {"frequency_cm-1": 194, "symmetry": "Ag", "allowed_in": "Raman", "gruneisen_parameter": 0.02, "slope_cm-1_per_GPa": 0.1, "kinetic_energy_and_motion": "Se 58%, Ge 41%; stretches Ge–Se"}, {"frequency_cm-1": 195, "symmetry": "Au", "allowed_in": "infrared", "gruneisen_parameter": -0.08, "slope_cm-1_per_GPa": -0.6, "kinetic_energy_and_motion": "Se 56%, Ge 43%; stretches Ge–Se"}, {"frequency_cm-1": 204, "symmetry": "Ag", "allowed_in": "Raman", "gruneisen_parameter": -0.03, "slope_cm-1_per_GPa": -0.2, "kinetic_energy_and_motion": "Ge 49%, Se 48%; stretches Ge–Se"}, {"frequency_cm-1": 210, "symmetry": "Au", "allowed_in": "infrared", "gruneisen_parameter": -0.22, "slope_cm-1_per_GPa": -1.8, "kinetic_energy_and_motion": "Ge 50%, Se 48%; stretches Ge–Se"}, {"frequency_cm-1": 219, "symmetry": "Ag", "allowed_in": "Raman", "gruneisen_parameter": -0.1, "slope_cm-1_per_GPa": -0.9, "kinetic_energy_and_motion": "Ge 47%, Se 46%; stretches Ge–Se"}, {"frequency_cm-1": 244, "symmetry": "Au", "allowed_in": "infrared", "gruneisen_parameter": 0.16, "slope_cm-1_per_GPa": 1.5, "kinetic_energy_and_motion": "S 81%; stretches Ge–S"}, {"frequency_cm-1": 246, "symmetry": "Ag", "allowed_in": "Raman", "gruneisen_parameter": 0.24, "slope_cm-1_per_GPa": 2.3, "kinetic_energy_and_motion": "S 83%; stretches Ge–S"}, {"frequency_cm-1": 253, "symmetry": "Au", "allowed_in": "infrared", "gruneisen_parameter": 0.15, "slope_cm-1_per_GPa": 1.5, "kinetic_energy_and_motion": "S 70%, Ge 26%; stretches Ge–S"}, {"frequency_cm-1": 258, "symmetry": "Ag", "allowed_in": "Raman", "gruneisen_parameter": 0.18, "slope_cm-1_per_GPa": 1.8, "kinetic_energy_and_motion": "S 66%, Ge 29%; stretches Ge–S"}, {"frequency_cm-1": 270, "symmetry": "Au", "allowed_in": "infrared", "gruneisen_parameter": -0.09, "slope_cm-1_per_GPa": -0.9, "kinetic_energy_and_motion": "S 74%, Ge 23%; stretches Ge–S"}, {"frequency_cm-1": 291, "symmetry": "Ag", "allowed_in": "Raman", "gruneisen_parameter": 0.06, "slope_cm-1_per_GPa": 0.6, "kinetic_energy_and_motion": "S 69%, Ge 26%; stretches Ge–S"}], "bulk_modulus_GPa": 26, "percent_change_of_axes_for_1_percent_of_volume": {"a": 0.33, "b": 0.34, "c": 0.38}}, "ground_state": {"method": "r²SCAN+rVV10", "program": "dft", "energy_above_hull_meV_per_atom": 31, "magnetic_order": "none"}, "notes_on_the_results": {"notes": ["A separate calculation of its harmonic spectrum, by frozen waves, found no imaginary mode at its own wavevectors."]}, "run_times": {"this_property": ["r²SCAN+rVV10 relaxation in a fixed cell, 11 runs (16 atoms, 140 k-points): from 28 s (3 steps) to 66 s (7 steps) on 16 vCPUs (AMD EPYC), summing to 8.8 min.", "r²SCAN+rVV10 finite-difference Γ-point phonons with their ground state, 4 runs (16 atoms): from 10 min (84 k-points) to 30 min (288 k-points) on 16 vCPUs (AMD EPYC), summing to 91 min.", "Together these used 27 vCPU-hours."]}}